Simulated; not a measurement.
{"formula": "RbPt2Te3", "space_group": "R-3m", "property": "relaxed structure and formation energy", "method": {"name": "r²SCAN+rVV10", "program": "our DFT code"}, "notes": ["A learned potential took the relaxation's first steps, and DFT finished it. No distortion of lower symmetry was looked for, except any that an order of spins or orbitals brings, so the crystal may be unstable against one.", "The values with spin–orbit coupling rest on a further run, with no atom moved. All the others leave it out. In our tests on six compounds, our DFT code and VASP differed by 0.01 eV per atom on average in the coupling's effect on the formation energy.", "The hull is built from a list of measured and predicted phases of these elements, in the same method. Most of those were relaxed by a learned potential and then loosely by DFT, which in a few left the potential's cell as it was.", "In our tests the cohesive energies of 22 transition metals missed by 0.4 eV per atom on average, and a compound carries its elements' errors in proportion.", "A label such as Pt1 counts that element's sites, in the structure's order.", "The formation energy is relative to bcc Rb, fcc Pt and trigonal Te.", "Our list of phases has no other structure of this formula, so none was compared.", "Without spin–orbit coupling, a narrow gap in r²SCAN+rVV10 of a compound of Sb, Te, Hg or Tl can be too wide as well as too narrow.", "With spin–orbit coupling a gap in r²SCAN+rVV10 is usually too narrow, so it needn't be nearer the real one than the gap without."], "caution": "Some of these results are doubtful; see the notes after them.", "structure": {"cell": {"a": 7.946, "c": 20.178}, "sites": [["Rb", "6c", 0, 0, 0.2084], ["Pt", "3a", 0, 0, 0], ["Pt", "9e", 0.5, 0, 0], ["Te", "18h", 0.1621, 0.8379, 0.6013]], "relaxed_in": "r²SCAN+rVV10", "before_relaxation": {"source": "a calculated one, made by putting other elements into a structure from the Materials Project or the Crystallography Open Database and relaxing it with the learned potential PET-OMat", "space_group": "R-3m", "cell": {"a": 8.138, "c": 20.812}, "sites": [["Rb", "6c", 0, 0, 0.2085], ["Pt", "3a", 0, 0, 0], ["Pt", "9e", 0.5, 0, 0], ["Te", "18h", 0.1617, 0.8383, 0.6057]]}}, "values": {"formation_energy_eV_per_atom": -0.654, "energy_above_hull_meV_per_atom": 0, "cohesive_energy_eV_per_atom": 4.08, "band_gap_eV": 0.66, "gap_is_direct": true, "least_direct_gap_eV": 0.66, "density_g_per_cm3": 7.75, "volume_Å3_per_atom": 30.65, "magnetic_order": "none", "formation_energy_with_spin_orbit_eV_per_atom": -0.617, "band_gap_with_spin_orbit_eV": 0.47, "least_direct_gap_with_spin_orbit_eV": 0.47, "dimensions_of_bonding": 3, "is_polar": false, "nearest_neighbours_Å": {"Pt–Te": 2.62, "Rb–Pt": 3.41}, "neighbours": {"Rb": "3 Pt at 3.41 Å and 9 Te (3 at 3.73 and 6 at 4.15 Å) [3 more Te at 4.44 Å]", "Pt1": "6 Te at 2.70 Å [PtTe₆ octahedron, angles 82 to 98°]", "Pt2": "4 Te at 2.62 Å and 2 Rb at 3.41 Å [PtTe₄ square, angles 85 to 95°]", "Te": "3 Pt (2 at 2.62 and 1 at 2.70 Å) and 3 Rb (1 at 3.73 and 2 at 4.15 Å)"}, "shortest_distances_of_other_pairs_Å": {"Pt–Pt": 3.97}, "lowest_mixture_of_other_formulas": [{"formula": "Pt3Te4", "space_group": "R-3m", "share_of_atoms": 0.583, "formation_energy_eV_per_atom": -0.408, "structure_is_from": "the Materials Project"}, {"formula": "Rb2PtTe2", "space_group": "Immm", "share_of_atoms": 0.417, "formation_energy_eV_per_atom": -0.942, "structure_is_from": "the Materials Project"}], "energy_above_that_mixture_meV_per_atom": -23}, "notes_on_the_results": {"notes": ["With a gap as narrow as this crystal's, r²SCAN+rVV10 can put the wrong valley lowest, as it does in Ge.", "Through its 6 Te, Pt1 shares edges with 6 Pt. Through its 4 Te, Pt2 shares edges with 2 Pt, and corners with 4 Pt (Pt–Te–Pt 99°). That count leaves out Rb.", "The relaxed crystal is itself among the listed phases, one built by analogy with a form of RbPt₂Se₃.", "No moments survive from a start with parallel spins.", "The band gap is direct, at the zone-boundary point k = (0, 0.5, 1). Here k is in the reciprocal axes of the conventional cell.", "Spin–orbit coupling changes the gap by at most a third, and on average narrows the direct gaps by under a third of the least one, so the bands are taken not to be inverted by it."], "on_the_method": {"known_error": "On compounds with a large volume per atom in our tests, it missed measured formation enthalpies by 0.06 eV per atom and volumes by 1.7% on average. Its competing phases and elements may have used any of our builds. Put on one zero, their energies agreed within 0.13 meV per atom in nine of ten, but about one magnetic run in fifty ended in another state."}}, "run_times": {"relaxation_and_ground_state": ["Our DFT code, r²SCAN+rVV10 single point, 3 runs (12 atoms): from 13 s (3×3×3 k-mesh, spin-polarised) to 23 s (50 k-points) on 4 vCPUs (Intel Xeon), summing to 49 s.", "Our DFT code, r²SCAN+rVV10 relaxation (12 atoms, 3×3×3 k-mesh, 6 steps): 21 s on 4 vCPUs (AMD EPYC).", "Our DFT code, r²SCAN+rVV10 single point with band energies, 2 runs (12 atoms, 4×4×4 k-mesh): 34 s (bands at 26 k-points) and 35 s (bands at 62 k-points) on 4 vCPUs (Intel Xeon).", "Our DFT code, r²SCAN+rVV10+SOC single point with band energies (12 atoms, 50 k-points, bands at 9 k-points): 20 s on 4 vCPUs (AMD EPYC 9R45).", "Our DFT code, r²SCAN+rVV10+SOC single point with band energies (12 atoms, 50 k-points, with a search for the band edges over many further k-points): 3 s on one H100 GPU.", "Together these used 11 vCPU-minutes and 3 s of an H100."]}}